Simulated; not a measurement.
{"formula": "TlOs(SO4)2", "space_group": "C2/m", "property": "magnetic ground state among collinear orders", "method": {"name": "r²SCAN", "program": "dft", "known_error": "On insulators without a U in our tests, it told rightly whether a magnet has a net moment or is an antiferromagnet in 124 of 135, missed measured ordered moments by 0.4 μB on average, and gave an order to 9 of 22 that really have none. Its competing phases and elements may have used any of our builds. Put on one zero, their energies agreed within 0.13 meV per atom in nine of ten, but about one magnetic run in fifty ended in another state."}, "notes": ["The moments are spins alone, and a site's is that within a sphere whose radius is about 0.4 of its atom's shortest bond. That holds only a third to three quarters of a 4d or 5d ion's spin.", "The values with spin–orbit coupling rest on a further run, with no atom moved and the spins started along c. All the others leave it out.", "The magnetic orders were compared without spin–orbit coupling, which is strong on Os, and can change which is lowest."], "caution": "Some of these results are doubtful; see the notes after them.", "values": {"magnetic_order": "antiferromagnetic", "kind_of_order_is_decided_in_this_method": true, "net_moment_μB_per_formula_unit": 0.0, "site_moments_μB": {"Os": [0.53, -0.53]}, "with_spin_orbit": {"sizes_of_spin_moments_μB": {"Os": 0.49}}, "without_it_on_the_same_k_points": {"sizes_of_spin_moments_μB": {"Os": 0.53}}, "list_of_orders": [{"order": "the ground state's order (spins opposed in half of the Os–Os pairs at 4.82 Å and all at 8.27 Å)", "energy_meV_per_magnetic_atom": -19.0}, {"order": "spins opposed in half of the Os–Os pairs at 4.82 Å and none at 8.27 Å", "energy_meV_per_magnetic_atom": -18.8}, {"order": "spins opposed in all of the Os–Os pairs at 4.82 Å and all at 8.27 Å", "energy_meV_per_magnetic_atom": -0.6}, {"order": "spins opposed in all of the Os–Os pairs at 4.82 Å and none at 8.27 Å", "energy_meV_per_magnetic_atom": -0.5}, {"order": "parallel spins", "energy_meV_per_magnetic_atom": 0}]}, "structure": {"cell": {"a": 8.133, "b": 5.194, "c": 8.259, "beta": 95.51}, "sites": [["Tl", "2a", 0, 0, 0], ["Os", "2c", 0, 0, 0.5], ["S", "4i", 0.3796, 0, 0.6914], ["O", "4i", 0.255, 0, 0.5504], ["O", "4i", 0.3187, 0, 0.8503], ["O", "8j", 0.0092, 0.2683, 0.3204]], "relaxed_in": "r²SCAN", "starting_structure": "a calculated one from the Alexandria database"}, "ground_state": {"method": "r²SCAN", "program": "dft", "energy_above_hull_meV_per_atom": 39}, "notes_on_the_results": {"notes": ["By their coarse meshes of k-points, the list's energies can be several meV off.", "Spins are opposed in half of the Os–Os pairs at 4.82 Å and in all at 5.19 Å. The spins form alternating (1 1 −1) layers, 3.9 Å apart.", "This is the lowest state found from seven collinear starts. The list's distances and energies, per Os, are from rougher runs with fewer k-points, on the structure relaxed from parallel spins. With the two compared states relaxed and with the full k-points, this state lies 19.3 meV per Os below parallel spins. The list leaves out further states, from −0.2 up.", "Without a U, the gap in r²SCAN of a compound with moments on an open d shell can be several times too narrow."]}}